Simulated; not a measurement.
{"formula": "HfAuSi", "space_group": "Cmcm", "property": "plasma frequency and Fermi velocity", "method": {"name": "r²SCAN", "program": "The DFT code and BoltzTraP2 26.3.1", "known_error": "In our tests on 28 metals, its plasma frequencies missed the measured ones by 13% in the median and were mostly too high, most of all in the magnets Fe and FeSn, at 1.7 and 2.6 times the measured."}, "notes": ["BoltzTraP2 interpolated the bands from 872 irreducible k-points. The sums over the Fermi surface are at 300 K, without spin–orbit coupling. The plasma frequency is Drude's, unscreened. All electrons are taken to have one mean free path λ, which isn't calculated. Correlations that make electrons heavier are left out."], "caution": "The crystal's structure or ground state is in some doubt; see the notes after the results.", "values": {"plasma_frequency_eV": 4.69, "rms_fermi_velocity_1e5_m_per_s": 6.4, "resistivity_times_mean_free_path_1e-16_ohm_m2": 15.2, "lowest_plasma_frequency_eV": 2.85, "highest_plasma_frequency_eV": 5.65, "resistivity_times_mean_free_path_along_best_axis_1e-16_ohm_m2": 10.7, "resistivity_times_mean_free_path_along_worst_axis_1e-16_ohm_m2": 38.8}, "structure": {"cell": {"a": 3.613, "b": 15.045, "c": 3.775}, "sites": [["Hf", "4c", 0, 0.0949, 0.25], ["Au", "4c", 0, 0.2894, 0.25], ["Si", "4c", 0, 0.454, 0.25]], "relaxed_in": "r²SCAN", "starting_structure": "a calculated one from the Alexandria database"}, "ground_state": {"method": "r²SCAN", "program": "dft", "energy_above_hull_meV_per_atom": 72, "magnetic_order": "none"}, "notes_on_the_results": {"notes": ["The plasma frequency is 5.65 eV along c, 5.10 along a and 2.85 along b, with a root mean square of 4.69. On their own k-mesh, these sums have 0.35 states per eV and atom at the Fermi level.", "The resistivity times λ is 10.7 × 10⁻¹⁶ Ω m² along c, 12.8 along a and 38.8 along b, with a harmonic mean of 15.2.", "The remaining notes are on the crystal's structure and ground state.", "Another structure of this formula, one built by analogy with a form of HfCuSi, in space group Pnma, lies 39 meV per atom below the crystal."]}, "run_times": {"this_property": ["r²SCAN single point with band energies (6 atoms, 540 k-points, bands at 135 k-points): 20 s on 4 vCPUs (Intel Xeon).", "r²SCAN single point with band energies, 4 runs (6 atoms, 540 k-points): from 9 s (bands at 872 k-points) to 23 s (bands at 320 k-points) on 16 vCPUs (Intel Xeon), summing to 59 s.", "BoltzTraP2, band interpolation and Boltzmann transport, 3 runs (6 atoms, 4 bands): from 7 s (135 irreducible k-points) to 8 s (335 irreducible k-points) on 4 vCPUs (AMD EPYC), summing to 22 s.", "Together these used 19 vCPU-minutes."]}}